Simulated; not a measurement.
{"formula": "CaSiO3", "space_group": "P-1", "property": "point defect", "of": {"defect": "Si vacancy", "site": ["Si", "2i", 0.2302, 0.5462, 0.3152]}, "method": {"name": "r²SCAN supercell at one k-point, searched from several starting structures in PBEsol, corrected for its size, and set against HSE06's band edges", "program": "VASP 6.6.1, with our DFT code for the band edges and the permittivity, and pydefect 0.10.1 for the correction", "known_error": "This sort of defect wasn't checked systematically, but donors' levels deeper than 0.1 eV were 0.4 eV from measured ones on average, and anion vacancies' 0.6 eV; formation energies were 0.5 eV off for Schottky and Frenkel pairs, nearly all in halides, and a like calculation of neutral oxygen vacancies was 0.8 eV off."}, "notes": ["At a charge of −2 or above, the vacancy's holes can bond the anions around it in many ways. So further starting structures brought those anions together, or moved one towards the empty site. The most promising new structures, if any, were also relaxed in r²SCAN, and count where it finds them clearly lower. A still lower one isn't ruled out.", "The remaining notes are on the crystal's structure and ground state.", "The gap in r²SCAN is typically 20 to 30% too narrow, by our tests."], "caution": "Some of these results are doubtful; see the notes after them.", "values": {"host_band_gap_eV": 6.66, "stable_charges": [2, 1, 0, -1, -2, -3, -4], "further_charges_may_be_stable": true, "transition_levels": [{"charges": "+2/+1", "above_valence_band_eV": 0.9, "below_conduction_band_eV": 5.76}, {"charges": "+1/0", "above_valence_band_eV": 1.53, "below_conduction_band_eV": 5.13}, {"charges": "0/-1", "above_valence_band_eV": 2.16, "below_conduction_band_eV": 4.5}, {"charges": "-1/-2", "above_valence_band_eV": 3.45, "below_conduction_band_eV": 3.21}, {"charges": "-2/-3", "above_valence_band_eV": 4.63, "below_conduction_band_eV": 2.03}, {"charges": "-3/-4", "above_valence_band_eV": 5.09, "below_conduction_band_eV": 1.57}], "formation_energy_with_fermi_level_at_valence_band_top_eV": {"+2": 3.62, "+1": 4.52, "0": 6.05, "-1": 8.21, "-2": 11.67, "-3": 16.3, "-4": 21.39}, "formation_energy_with_fermi_level_in_mid_gap_eV": 4.88, "growth_for_these_energies": {"favours_the_defect": "most", "chemical_potentials_from_elements_at_0_K_eV": {"Si": -7.26}, "in_equilibrium_with": ["O₂ gas at 1000 K and 1 bar", "solid Ca₈Si₅O₁₈ from the Materials Project"]}, "opposite_growth": {"chemical_potentials_from_elements_at_0_K_eV": {"Si": 0.0}, "in_equilibrium_with": ["elemental Si"], "adds_to_formation_energy_eV": 7.26}, "unpaired_electrons": {"+2": 0, "+1": 1, "0": 2, "-1": 1, "-2": 0, "-3": 1, "-4": 0}, "capture_of_a_carrier": {"charge_before": -2, "captures": "hole", "zero_phonon_line_eV": 3.45, "relaxation_energy_eV": 1.43, "mean_phonon_energy_meV": 61, "huang_rhys_factor": 23.5, "classical_barrier_to_nonradiative_capture_eV": 0.72, "emission_peak_if_radiative_eV": 2.02, "emission_width_at_300_K_eV": 0.76}}, "structure": {"cell": {"a": 7.075, "b": 7.32, "c": 7.925, "alpha": 103.42, "beta": 95.33, "gamma": 90.05}, "sites": [["Ca", "2i", 0.0289, 0.2509, 0.0054], ["Ca", "2i", 0.2602, 0.9235, 0.6996], ["Ca", "2i", 0.2633, 0.4293, 0.7039], ["Si", "2i", 0.2302, 0.5462, 0.3152], ["Si", "2i", 0.2308, 0.1119, 0.3149], ["Si", "2i", 0.4434, 0.7763, 0.103], ["O", "2i", 0.0346, 0.5634, 0.1983], ["O", "2i", 0.0357, 0.036, 0.1963], ["O", "2i", 0.2348, 0.1266, 0.5183], ["O", "2i", 0.2358, 0.6328, 0.5199], ["O", "2i", 0.2724, 0.3208, 0.2801], ["O", "2i", 0.2998, 0.731, 0.9288], ["O", "2i", 0.3298, 0.2267, 0.9021], ["O", "2i", 0.4063, 0.6293, 0.2296], ["O", "2i", 0.4075, 0.9877, 0.2273]], "relaxed_in": "r²SCAN", "starting_structure": "a measured one from the Crystallography Open Database"}, "ground_state": {"method": "r²SCAN", "program": "our DFT code", "energy_above_hull_meV_per_atom": 0, "magnetic_order": "none"}, "notes_on_the_results": {"notes": ["Charges from +2 to −4 were calculated, in a supercell of 60 atoms whose images lie 9.5 Å apart. There, at one mean-value k-point, away from Γ, VASP relaxed 60 defect structures with PBEsol, and then, with r²SCAN, the best at each charge that the defect held. A relaxation stops, often at its first step in the second functional, once it is predicted to gain under 4 meV more in the first or 8 meV in the second, and that gain is counted. One that runs out of steps may have up to 50 meV left. The size correction (after Kumagai and Oba) uses a static permittivity of 6.8 to 7.3 by axis. Of three sites it is on the one that is lowest at a charge of −4, by 0.14 and 0.55 eV in PBEsol. Its other charges were started only there, and on another site its levels may differ.", "Aligned by the mean electrostatic potential, HSE06's valence-band top lies 0.80 eV below r²SCAN's, and its conduction-band bottom 0.30 eV above r²SCAN's, whose gap is 5.56 eV with the supercell's settings. Unless it is said below, a deep level stays put while those edges move, so its depth changes by that edge's shift.", "At a charge of −4, one Ca atom nearby moves 1.2 Å towards the site, and then has 4 O at 2.06 to 2.39 Å. At a charge of −3, with one unpaired electron and 68% of the atoms' spin on one O, one Ca atom nearby moves 1.6 Å towards the site, and then has 4 O at 2.14 to 2.31 Å. At a charge of −2, one Ca atom nearby moves 1.6 Å towards the site, and then has 5 O at 2.23 to 2.69 Å, and two O have formed a bond of 1.50 Å. At a charge of −1, with one unpaired electron and 94% of the atoms' spin on two O, one O atom nearby moves 1.5 Å, and then has 1 O at 1.35 Å. At a charge of 0, with two unpaired electrons and 77% of the atoms' spin on two O, one O atom nearby moves 1.0 Å, and then has 1 O at 1.26 Å, while 2 other O atoms move 0.5 to 0.9 Å.", "At a charge of −2 the defect can capture a hole from the valence-band top, which frees 3.45 eV. The atoms then move, by 3.5 amu^½ Å in mass-weighted distance, and give 1.43 eV to phonons, so the emission peaks at 2.02 eV. Of that relaxation, 0.46 eV is the correction for the cell's size, mostly for the ions' polarisation beyond it. The motion and its forces are only those within the cell. By the forces that set off that motion, the phonons' mean energy is 61 meV, and so the Huang–Rhys factor is 23. That makes the band 0.69 eV wide at half its height in the cold, and 0.76 eV at 300 K. The two states' parabolas cross 0.72 eV up, which is the classical barrier to capture without light. Any error in HSE06's gap passes into these energies. Stiff modes rule the phonons' mean energy, so the Huang–Rhys factor is a lower bound. The hole is taken from its band's edge, though by this method it first traps itself in this crystal, by 1.13 eV, which would lower the zero-phonon line by as much. In our tests in GaN, this method's emission peaks were 0.15 to 0.9 eV too low.", "A separate search, for the crystal's neutral vacancies, which our DFT code relaxed from a learned potential's guesses, found this defect lower, with a formation energy at the valence-band top of 5.37 eV at a charge of 0, though perhaps on another site. So a stable charge or a level may be missing or wrong here.", "O₂ is taken as no richer than at 1000 K and 1 bar, and all else is at 0 K. With the Fermi level less than 1.32 eV below the conduction-band bottom its energy is below zero, so it would form until it had pushed the Fermi level back.", "The size correction reaches 5.2 eV, so the energy at a charge of −3 and −4 is less sure. By this method, the last hole at a charge of +2 is bound hardly more deeply, if at all, than one that traps itself in the perfect crystal, which gains 1.13 eV with its self-interaction avoided. So it may belong or pass to the host, and that charge may not be stable. Its structure at a charge of +2 and +1 isn't described here, and may differ by bonds that are broken or made. Each charge's spin was chosen at a k-point that splits degenerate levels, and in PBEsol unless another came close there, so a higher one may be the true one. Only the nearest neighbours are listed, so longer bonds may be left out. HSE06 often makes so wide a gap too narrow, by a few tenths of an eV or, in the widest, by over 2 eV, so levels may lie further from one edge or both than is given, and one just inside the true gap may be missed. The edges' error also passes into the formation energies of charged states, and of those with a shallow or localised carrier."]}, "run_times": {"this_property": ["Our DFT code, r²SCAN single point (30 atoms, 24 k-points): 17 s on 4 vCPUs (AMD EPYC).", "Our DFT code, HSE06 single point with band energies (30 atoms, 18 k-points, bands at 1 k-point): 2.3 min on 16 vCPUs (AMD EPYC).", "Our DFT code, r²SCAN single point with band energies (30 atoms, 48 k-points, bands at 4 k-points): 10 s on 16 vCPUs (AMD EPYC).", "Our DFT code, r²SCAN DFPT Γ-point phonons, permittivity and Born charges with their ground state (30 atoms, 24 k-points, further k-points of its own for the field's response): 79 s on 16 vCPUs (Intel Xeon).", "pydefect, finite-size charge corrections, 55 runs: 1 to 3 s each on 4 vCPUs, summing to 2.2 min.", "Its runs, timed or not, include those on the perfect crystal, and any on an element, but not those behind its hull of competing phases."]}}